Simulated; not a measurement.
{"formula": "GaAl3N4", "space_group": "P-43m", "property": "Seebeck coefficient against doping and temperature", "of": {"carriers": "holes"}, "method": {"name": "Boltzmann equation at a constant relaxation time, on HSE06's bands with spin–orbit coupling, as our own script fitted them to its levels and r²SCAN's", "program": "The DFT code and BoltzTraP2 26.3.1"}, "notes": ["BoltzTraP2 interpolated the bands from 224 k-points that symmetry leaves distinct, and misses further points near the edges by about 1 meV.", "Each mass is that of one parabolic band with as many holes and the same conductivity or Seebeck coefficient.", "While one sign of carrier conducts, the coefficient depends on how the relaxation time changes with energy, and not on its length. The second set of values has scattering in proportion to the density of states, which in doped crystals missed measurements by more, nearly always falling short, and sometimes had the wrong sign.", "Doping only moves the Fermi level in the static crystal's bands, which is crude at 10²¹ per cm³. Phonon drag and polarons are left out, and whether the crystal can be so doped or so heated isn't calculated.", "The remaining notes are on the crystal's structure and ground state.", "The gap in r²SCAN is typically 20 to 30% too narrow, by our tests."], "caution": "Some of these results are doubtful; see the notes after them.", "values": {"net_doping_per_cm3": [1e+18, 1e+19, 1e+20, 1e+21], "seebeck_coefficient_microvolt_per_K": {"300 K": [722, 524, 326, 138], "600 K": [798, 599, 401, 208], "900 K": [843, 645, 447, 251]}, "seebeck_coefficient_with_scattering_by_density_of_states_microvolt_per_K": {"300 K": [692, 494, 298, 119], "600 K": [770, 571, 374, 181], "900 K": [811, 613, 414, 219]}, "conductivity_over_relaxation_time_1e18_per_ohm_m_s": {"300 K": [0.022, 0.22, 2.2, 22], "600 K": [0.022, 0.22, 2.2, 22], "900 K": [0.021, 0.21, 2.1, 21]}, "fermi_level_below_the_valence_band_top_eV": {"300 K": [-0.16, -0.1, -0.03, 0.05], "600 K": [-0.36, -0.24, -0.12, 0.02], "900 K": [-0.58, -0.4, -0.22, -0.03]}, "conductivity_mass_in_electron_masses": {"300 K": [1.3, 1.3, 1.3, 1.3], "600 K": [1.3, 1.3, 1.3, 1.3], "900 K": [1.3, 1.3, 1.3, 1.3]}, "seebeck_mass_in_electron_masses": {"300 K": [5.9, 5.9, 5.8, 5.5], "600 K": [5.3, 5.3, 5.3, 5.1], "900 K": [5.0, 5.0, 5.0, 4.9]}, "highest_power_factor_over_relaxation_time_1e10_W_per_m_K2_s": {"300 K": 43, "600 K": 93, "900 K": 130}, "doping_at_that_power_factor_per_cm3": {"300 K": 8e+20, "600 K": 1e+21, "900 K": 1e+21}, "seebeck_coefficient_at_that_power_factor_microvolt_per_K": {"300 K": 156, "600 K": 208, "900 K": 251}, "gap_of_these_bands_eV": 4.61}, "structure": {"cell": {"a": 4.401}, "sites": [["Ga", "1a", 0, 0, 0], ["Al", "3c", 0, 0.5, 0.5], ["N", "4e", 0.2555, 0.2555, 0.2555]], "relaxed_in": "r²SCAN", "starting_structure": "a calculated one from the Open Quantum Materials Database"}, "ground_state": {"method": "r²SCAN", "program": "dft", "energy_above_hull_meV_per_atom": 20, "magnetic_order": "none"}, "notes_on_the_results": {"notes": ["The bands are r²SCAN's, corrected by a fit to HSE06's own levels at 56 k-points. Near the edges the fit misses a point that is left out of it by about 1 meV, on average.", "The bands have a gap of 4.61 eV, against a gap of 3.99 eV in r²SCAN with spin–orbit coupling.", "Within 0.3 eV of their top, the valence bands have maxima at Γ (one valley, shared by 2 bands) and at Γ (one valley, 0.02 eV lower).", "The highest power factor is sought among the dopings of 10¹⁷ to 10²¹ per cm³ that give the coefficient the carriers' own sign, and leave the Fermi level within 0.5 eV of the gap. At 600 and 900 K it is still rising at one of those limits.", "The remaining notes are on the crystal's structure and ground state.", "Another structure of this formula, one from Alexandria in space group Pmn2_1, lies 18 meV per atom below the crystal."], "on_the_method": {"known_error": "In our only tests with gaps over 1 eV in r²SCAN, on three oxides and TiCoSb, whose gaps reach 2.2 eV, it fell short of all 14 measured coefficients, typically by a third."}}, "run_times": {"this_property": ["r²SCAN+SOC single point with band energies, 3 runs (8 atoms, 5×5×5 k-mesh): from 8 s (bands at 2 k-points) to 15 s (bands at 28 k-points) on 4 vCPUs (AMD EPYC), summing to 33 s.", "r²SCAN+SOC single point with band energies, 2 runs (8 atoms, 5×5×5 k-mesh): 13 s (bands at 93 k-points) and 17 s (bands at 125 k-points) on 16 vCPUs (AMD EPYC).", "Gaussian-process model of a hybrid's correction to the bands, 3 runs: 1 s each on 4 vCPUs (AMD EPYC), summing to 3 s.", "HSE06+SOC single point with band energies, 2 runs (8 atoms, 54 k-points, light settings): 40 s (bands at 28 k-points) and 48 s (bands at 20 k-points) on 16 vCPUs (AMD EPYC).", "BoltzTraP2, band interpolation and Boltzmann transport (8 atoms, 24 bands, 224 irreducible k-points): 9 s on 4 vCPUs (AMD EPYC).", "BoltzTraP2, band interpolation and search for valleys (8 atoms, 24 bands, 224 irreducible k-points): 3 s on 4 vCPUs (AMD EPYC).", "Together these used 35 vCPU-minutes."]}}